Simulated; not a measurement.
{"formula": "KGa(SeO4)2", "space_group": "C2/m", "property": "band gap", "method": {"name": "HSE06, without phonons or spin–orbit coupling, but for the values that name the coupling", "program": "dft", "known_error": "In our tests on crystals other than halides to which it gave 4 to 6 eV, HSE06 missed 14 measured band gaps by 0.4 eV on average, nearly always too narrow, and 28 edges of absorption by as much, either way."}, "notes": ["Coordinates of k are in the reciprocal axes of the conventional cell."], "structure": {"cell": {"a": 8.226, "b": 5.373, "c": 7.944, "beta": 95.74}, "sites": [["K", "2a", 0, 0, 0], ["Ga", "2c", 0, 0, 0.5], ["Se", "4i", 0.3753, 0, 0.698], ["O", "4i", 0.2363, 0, 0.5335], ["O", "4i", 0.3111, 0, 0.8831], ["O", "8j", 0.0066, 0.2515, 0.3181]], "relaxed_in": "r²SCAN", "starting_structure": "a calculated one, made by putting other elements into a structure from the Materials Project or the Crystallography Open Database and relaxing it with the learned potential PET-OMat"}, "values": {"band_gap_eV": 5.04, "gap_type": "indirect", "valence_top_at": "zone-boundary point k = (1, 0, 0)", "conduction_bottom_at": "Γ", "least_direct_gap_eV": 5.19, "least_direct_gap_at": "Γ", "band_gap_with_spin_orbit_eV": 5.04}, "ground_state": {"method": "r²SCAN", "program": "dft", "energy_above_hull_meV_per_atom": 0, "band_gap_eV": 3.75, "magnetic_order": "none"}, "notes_on_the_results": {"notes": ["Spin–orbit coupling doesn't change the gap in r²SCAN on this structure, and so is taken not to change HSE06's."]}, "run_times": {"this_property": ["HSE06 single point with band energies (12 atoms, 30 k-points, bands at 5 k-points): 11 s on 16 vCPUs (AMD EPYC).", "r²SCAN+SOC single point with band energies (12 atoms, 63 k-points, with a search for the band edges over many further k-points): 13 s on 16 vCPUs (AMD EPYC).", "Together these used 6.4 vCPU-minutes.", "Of these, the runs added for a study of the band edges with spin–orbit coupling (methods run: r²SCAN+SOC) used 3.5 vCPU-minutes.", "A calculation may also rest on runs that weren't added for it."]}}